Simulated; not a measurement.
{"formula": "AgSn2Te4", "space_group": "R-3m", "property": "orbital make-up of the electronic states", "method": {"name": "r²SCAN+rVV10, with Löwdin's projections of the states", "program": "our DFT code", "known_error": "In our tests on 61 crystals, our DFT code and VASP agreed within 0.05 eV on a centre and 1 point on a share nine times in ten, but another choice of orbitals often changes a share by 10 to 60% of itself, and typically moves a centre by 0.1 eV, or by 0.3 for an early metal's d and 0.7 for a metal's p."}, "notes": ["Our DFT code projects the states on free atoms' orbitals, made orthogonal by Löwdin's method, and our own script averages over energy, so counts and shares are approximate.", "A shell's centre is the mean energy of the middle 80% of its filled states, over all its element's atoms, and its marks are the means around their 10% and 90% points. Its count includes its share of the bonds, so a formally empty shell has one too.", "Energies are from the Fermi level, and states are counted down to −12 eV, or −17 for Sn 5s, Sn 5p, Te 5s and Te 5p. A shell may have gaps between its marks, so its centre is a mean and needn't be a level. Weight in a distant band can pull a mark far out, and the centre too.", "Densities of states are of both spins, and are converged to about 5%, except beside narrow peaks and in dips. Those at the Fermi level are averaged over about 0.1 eV, so beside a steep edge they take in its tail.", "The rest of the states lies in shells that aren't named, such as most elements' outer s, or in no orbital, as between the atoms. Most metals' empty p shells aren't projected on, so their neighbours' counts and shares take in part of that weight.", "These states are calculated without spin–orbit coupling, which would split Sn 5p and Te 5p."], "structure": {"cell": {"a": 4.207, "c": 40.416}, "sites": [["Ag", "3a", 0, 0, 0], ["Sn", "6c", 0, 0, 0.4207], ["Te", "6c", 0, 0, 0.1286], ["Te", "6c", 0, 0, 0.2929]], "relaxed_in": "r²SCAN+rVV10", "starting_structure": "a calculated one from the Alexandria database"}, "values": {"filled_shells": {"Ag 4d": {"electrons_per_atom": 9.8, "centre_eV": -4.41, "lower_mark_eV": -5.0, "upper_mark_eV": -3.1}, "Sn 5s": {"electrons_per_atom": 1.6, "centre_eV": -7.09, "lower_mark_eV": -11.2, "upper_mark_eV": -2.2}, "Sn 5p": {"electrons_per_atom": 2.2, "centre_eV": null, "lower_mark_eV": null, "upper_mark_eV": -1.4}, "Te 5s": {"electrons_per_atom": 1.8, "centre_eV": -11.11, "lower_mark_eV": -12.2, "upper_mark_eV": -6.5}, "Te 5p": {"electrons_per_atom": 4.3, "centre_eV": -2.62, "lower_mark_eV": -5.8, "upper_mark_eV": -0.6}}, "states_at_the_fermi_level_per_eV_per_atom": 0.31, "mean_states_per_eV_per_atom_in_ranges_from_the_fermi_level": {"−1.5 to 0 eV": 0.6, "−0.3 to 0 eV": 0.43, "0 to 0.3 eV": 0.4, "0 to 1.5 eV": 0.29}, "shares_at_the_fermi_level_percent": {"Te 5p": 65, "Sn 5s": 18, "Sn 5p": 6, "Ag 4d": 4, "Te 5s": 2, "the rest": 5}, "states_at_the_fermi_level_per_eV_per_atom_of_its_element": {"Ag 4d": 0.086, "Sn 5s": 0.2, "Sn 5p": 0.062, "Te 5s": 0.01, "Te 5p": 0.35}}, "ground_state": {"method": "r²SCAN+rVV10", "program": "our DFT code", "energy_above_hull_meV_per_atom": 4, "magnetic_order": "none"}, "notes_on_the_results": {"notes": ["Part of Sn 5p lies far down, among the s bands, which pull its lower mark down to −11.5 eV, and can pull its centre too, which comes out at −4.26 eV, so neither is given as a value.", "Within 1.5 eV of the Fermi level the density of states, per eV and atom and averaged over about 0.1 eV, is highest (0.75) at −1.45 eV. Within 1.5 eV of the Fermi level it is lowest (0.008) at the upper end of that range."]}, "run_times": {"this_property": ["Our DFT code, r²SCAN+rVV10 single point with density of states (7 atoms, 10×10×10 k-mesh, 18×18×18 k-mesh for the density of states): 43 s on 16 vCPUs (AMD EPYC)."]}}